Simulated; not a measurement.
{"formula": "CeUBr2Cl4", "space_group": "Pm", "property": "orbital make-up of the electronic states", "method": {"name": "r²SCAN+U (U = 1 eV on Ce and 1 eV on uranium), with Löwdin's projections of the states", "program": "dft", "known_error": "We haven't tested it with a U on an f shell, and without a U another choice of orbitals often changes a share by 10 to 60% of itself, and typically moves a centre by 0.1 eV, or by 0.3 for an early metal's d and 0.7 for a metal's p."}, "notes": ["The DFT code projects the states on free atoms' orbitals, made orthogonal by Löwdin's method, and our own script averages over energy, so counts and shares are approximate.", "A shell's centre is the mean energy of the middle 80% of its filled states, over all its element's atoms, and its marks are the means around their 10% and 90% points. Its count includes its share of the bonds, so a formally empty shell has one too.", "Energies are from the valence-band top, and states are counted down to −12 eV, or −17 for Ce 5d, U 6d, Br 4p and Cl 3p. A shell may have gaps between its marks, so its centre is a mean and needn't be a level. Weight in a distant band can pull a mark far out, and the centre too.", "The U lowers the filled states of the shell that it acts on and raises the empty ones, so these figures depend on its size.", "In reality the 5f states of U are much changed by spin–orbit coupling and by correlation, which are left out, so their figures are only a rough guide.", "The shares of the highest filled and the lowest empty state are means over any states that are degenerate with them. Those within 0.3 eV can differ, since a flatter band nearby can outweigh that state.", "Most metals' empty p shells aren't projected on, so their neighbours' counts and shares take in part of that weight.", "The d shells of Ce and U are wide enough to take in part of the neighbours' states, so their weight in the filled states can be too high.", "These states are calculated without spin–orbit coupling, which would split Br 4p and Ce 4f.", "The remaining notes are on the crystal's structure and ground state.", "The ground state's moments on uranium are the spins alone, without the orbital moments that spin–orbit coupling brings. The real moments on uranium, and their order, may be quite different, or they may vanish.", "In our tests on UO₂, CeO₂ and CeF₃, the gap in r²SCAN+U was about 1 to 3 eV too narrow (against the measured gaps in Chen and Kaltsoyannis, J. Phys. Chem. C 126, 11426, 2022; Lukens et al., Chemical Science, 2023; and Itoh et al., Journal of Luminescence, 2009).", "With spin–orbit coupling a gap in r²SCAN+U is usually too narrow, so it needn't be nearer the real one than the gap without.", "r²SCAN+U can choose the wrong magnetic order, or give one to a crystal that really has none."], "caution": "The crystal's structure or ground state is in some doubt; see the notes after the results.", "values": {"filled_shells": {"Ce 5d": {"electrons_per_atom": 1.5, "centre_eV": null, "lower_mark_eV": null, "upper_mark_eV": -2.9}, "Ce 4f": {"electrons_per_atom": 1.2, "centre_eV": -1.28, "lower_mark_eV": -3.0, "upper_mark_eV": -1.1}, "U 6d": {"electrons_per_atom": 1.6, "centre_eV": null, "lower_mark_eV": null, "upper_mark_eV": -3.0}, "U 5f": {"electrons_per_atom": 3.2, "centre_eV": -0.1, "lower_mark_eV": -1.8, "upper_mark_eV": 0.0}, "Br 4p": {"electrons_per_atom": 5.3, "centre_eV": -3.18, "lower_mark_eV": -4.7, "upper_mark_eV": -2.3}, "Cl 3p": {"electrons_per_atom": 5.4, "centre_eV": -4.01, "lower_mark_eV": -5.3, "upper_mark_eV": -2.7}}, "shares_within_0.3_eV_of_the_valence_band_top_percent": {"U 5f": 95, "Cl 3p": 2, "Br 4p": 1}, "shares_within_0.3_eV_of_the_conduction_band_bottom_percent": {"Ce 4f": 98, "Cl 3p": 1, "Ce 5d": 1}, "shares_of_the_highest_filled_state_percent": {"U 5f": 93, "Cl 3p": 3, "Br 4p": 2, "U 6d": 1}, "shares_of_the_lowest_empty_state_percent": {"Ce 4f": 99}}, "structure": {"cell": {"a": 7.446, "b": 4.367, "c": 7.7, "beta": 117.05}, "sites": [["Ce", "1a", 0, 0, 0], ["U", "1b", 0.344, 0.5, 0.6736], ["Br", "1a", 0.3863, 0, 0.4122], ["Br", "1b", 0.9542, 0.5, 0.2581], ["Cl", "1a", 0.0708, 0, 0.6509], ["Cl", "1a", 0.5731, 0, 0.9336], ["Cl", "1b", 0.2693, 0.5, 0.0201], ["Cl", "1b", 0.7654, 0.5, 0.7393]], "relaxed_in": "r²SCAN+U (U = 1 eV on Ce and 1 eV on uranium)", "starting_structure": "a calculated one from the Open Quantum Materials Database"}, "ground_state": {"method": "r²SCAN+U", "program": "dft", "energy_above_hull_meV_per_atom": 0, "magnetic_order": "antiferromagnetic", "kind_of_order_is_decided_in_this_method": false}, "notes_on_the_results": {"notes": ["Part of Ce 5d lies far down, among the s bands, which pull its lower mark down to −15.7 eV, and can pull its centre too, which comes out at −5.45 eV, so neither is given as a value.", "Part of U 6d lies far down, among the s bands, which pull its lower mark down to −15.8 eV, and can pull its centre too, which comes out at −6.07 eV, so neither is given as a value.", "The remaining notes are on the crystal's structure and ground state.", "The magnetic order is undecided, since the lowest states are too close to rank with confidence.", "The gap depends on the order: in r²SCAN+U and on the same k-points, another state, with a net moment of 4.0 μB per formula unit, has a gap that is 0.06 eV narrower.", "The electrons with a U may settle in several states, and this is the lowest that a search found in this cell."]}, "run_times": {"this_property": ["r²SCAN+U single point with density of states (16 atoms, 80 k-points, 8×8×8 k-mesh for the density of states, spin-polarised): 7.8 min on 16 vCPUs (Intel Xeon)."]}}